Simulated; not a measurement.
{"series": "H2O* → OH* + H* on RhAl(110)", "what_changes": "the layer that covers the face", "about": "These values are gathered from the members' own records, and the series may have further members that aren't given here. A pair of members is compared in the methods that have both. The methods disagree on it if two put it in opposite orders, each by more than any stated margin, and it's otherwise too close to tell if one is within that margin. Signs are counted likewise. A percentage is null where the mean size is within the margin. Agreement between methods doesn't show that they're right.", "quantities": [{"quantity": "the top above the free molecule, in eV", "methods_and_checks": ["Plane-wave PAW DFT. rev-vdW-DF2 made the structures and vibrations, from starts that learned potentials proposed, and r²SCAN+rVV10, optB88-vdW and RPBE are single points on those structures. optB88-vdW is close kin to rev-vdW-DF2, so their agreement shows little. RPBE has no dispersion, so it binds large fragments too weakly, to the slab and to each other. A star marks what is adsorbed. Energies are electronic, with no zero-point energy unless they say so. PET-MAD ran with D3 dispersion. A covered cell keeps its whole layer, and no barrier to getting through that is counted. Against 15 barriers of small molecules on Ru, Rh, Ir and NiAl, derived from measurements (three are those of functionals that match molecular beams, one of them RPBE), the mean absolute error was 0.41 eV (46% of the mean size) in rev-vdW-DF2, 0.50 (55%) in r²SCAN+rVV10, 0.35 (39%) in optB88-vdW and 0.16 (18%) in RPBE. On average rev-vdW-DF2 put the 7 from the gas 0.56 eV (77%) too low, the 5 splittings on the surface 0.29 eV (31%) too low and the 3 recombinations 0.28 eV (22%) too high. In rev-vdW-DF2, 29 differences between them of over 0.2 eV (0.87 on average) were 58% off, and 86% had the right sign. So rev-vdW-DF2 missed our pass mark (0.2 eV and 25%, with differences under 50% off and 85% right in sign). RPBE met it. Trends between faces are barely tested. No measured case had a halogen, a precursor or a large ligand, or was on Mo or a silicide. That check is of clean faces. Among spectators only two values were checked, water's binding among O on Ru and CO's barrier to burning among O on Rh (with 0.44 of a layer, against the measured 0.5), and the mean absolute error was 0.18 eV (20% of the mean size) in rev-vdW-DF2, 0.33 (37%) in r²SCAN+rVV10, 0.18 (21%) in optB88-vdW and 0.27 (30%) in RPBE. These are too few for a pass."], "members": [{"member": "none", "rev-vdW-DF2": -0.02, "r²SCAN+rVV10": -0.03, "optB88-vdW": -0.03, "RPBE": 0.45}, {"member": "AlCl*, 3 in the cell, or 3.0 a nm²", "note": "Its own record lists doubts.", "rev-vdW-DF2": -0.02, "r²SCAN+rVV10": -0.14, "optB88-vdW": -0.05, "RPBE": 0.52}], "agreement": {"margin": 0.05, "all methods but RPBE": {"on_each_member's_sign": {"agree": 0, "disagree": 0, "too_close_to_tell": 2}, "on_each_pair's_order": {"agree": 0, "disagree": 0, "too_close_to_tell": 1}}, "all methods": {"on_each_member's_sign": {"agree": 0, "disagree": 1, "too_close_to_tell": 1}, "on_each_pair's_order": {"agree": 0, "disagree": 1}}, "r²SCAN+rVV10 against rev-vdW-DF2": {"on_each_member's_sign": {"agree": 0, "disagree": 0, "too_close_to_tell": 2}, "on_each_pair's_order": {"agree": 0, "disagree": 0, "too_close_to_tell": 1}, "mean_difference": -0.065, "mean_absolute_difference_as_percent_of_the_mean_size": null, "mean_absolute_difference_in_changes_between_members_as_percent_of_their_mean_size": null}, "optB88-vdW against rev-vdW-DF2": {"on_each_member's_sign": {"agree": 0, "disagree": 0, "too_close_to_tell": 2}, "on_each_pair's_order": {"agree": 0, "disagree": 0, "too_close_to_tell": 1}, "mean_difference": -0.02, "mean_absolute_difference_as_percent_of_the_mean_size": null, "mean_absolute_difference_in_changes_between_members_as_percent_of_their_mean_size": null}, "RPBE against rev-vdW-DF2": {"on_each_member's_sign": {"agree": 0, "disagree": 0, "too_close_to_tell": 2}, "on_each_pair's_order": {"agree": 0, "disagree": 0, "too_close_to_tell": 1}, "mean_difference": 0.505, "mean_absolute_difference_as_percent_of_the_mean_size": null, "mean_absolute_difference_in_changes_between_members_as_percent_of_their_mean_size": null}}}]}